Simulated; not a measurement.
{"material": "amorphous SiO₂/largely crystalline HfO₂ with an oxide layer of 75% Ta and 25% Ce", "family": "dipole layers between amorphous silica and largely crystalline hafnia", "design": {"dopant": "Ce", "codopant": "Ta", "share": 75}, "added_cations_1e14_per_cm2": {"Ce": 1.81, "Ta": 5.44}, "method": "Learned potentials made this structure. NEP89 quenched the two films, and PET-MAD relaxed them, and then, with every mass set to 25 u, melted the middle of the stack at 5000 K, held it at 3200 K for 4.5 ps, cooled it to 1400 K in 9 ps and then to 100 K, and relaxed it. r²SCAN at 500 eV (PAW, Γ point, dipole correction) then relaxed it for up to 12 steps, towards 0.12 eV/Å. Atoms tagged 0 stayed where the potentials put them, and those tagged 2 moved as one body. The undoped stacks' and crystalline oxides' values were calculated beforehand in the DFT code, with the same PAW files. A threshold shift is the vacuum step of a blank, which is the same stack with a layer of HfO₂, less this stack's.", "check_against_measurements": "This method missed its check: for six elements, differences between mean shifts were 0.32 V off, where 0.25 was allowed and predicting no change gives 0.44. That supports a large change's direction, and not its size. The other quantities are unchecked. No measured shift was compared for Ce.", "limits": "There is no silicon channel, gate metal or fixed charge, and the layer was put at the interface by hand. The potentials have no explicit long-range electrostatics. PET-MAD's energies favour large dipoles more than r²SCAN's do, so it probably exaggerates differences between layers. The slab's free faces can set its gap. The melt's height is fixed by an assumed volume for each oxide, which the added thickness mostly repeats.", "note": "This is one small glass. Its step scatters from glass to glass by 0.6 to 1.2 V, depending on the layer, so only the mean of many is a prediction. A state's shares are as the DFT code divides it among the atoms, and another division would give other shares.", "zero_of_the_shifts": "The blank only adds HfO₂ to HfO₂, which should shift nothing, yet its vacuum step lies 0.26 ± 0.05 V from that of the stack with no layer, for an unknown cause. So the zero of these shifts is unsure by about that much, and those from the blank were mostly more negative than the measured ones.", "threshold_shift_of_all_cells_V": {"mean": -0.377, "standard_error": 0.063, "cells": 125, "mean_from_the_stack_with_no_layer": -0.113}, "r2SCAN": {"vacuum_step_hafnia_less_silica_eV": -1.95, "slab_gap_eV": 1.758, "highest_filled_state_shares": {"O": 0.94, "Si": 0.02, "Hf": 0.0, "Ce": 0.03, "Ta": 0.01}, "lowest_empty_state_shares": {"O": 0.04, "Si": 0.0, "Hf": 0.0, "Ce": 0.96, "Ta": 0.0}, "threshold_shift_V": 0.779, "largest_force_left_eV_per_angstrom": 0.526, "dopants": {"Ce": {"effective_coordination_number": 5.06, "oxygen_bond_angstrom": 2.237, "share_of_its_oxygens_on_Si": 0.27, "share_of_its_oxygens_on_Hf": 0.18}, "Ta": {"effective_coordination_number": 4.47, "oxygen_bond_angstrom": 1.906, "share_of_its_oxygens_on_Si": 0.12, "share_of_its_oxygens_on_Hf": 0.5}}, "Si_O_Si_bridges": 45, "oxygens_on_one_Si": 6, "O_O_bonds": 0}, "structure_from_the_learned_potentials": {"cell_angstrom": [10.5, 10.5, 30.0], "elements": "O O O O O Si Si O O O O O O O Si O O Si O O O Si Si Si Si O O Si O O O Si O Si O O O O O O O Si O O O Si O Si O O Si Si O O Si O Si O O Si Si O O O Si O Si O O Si O Si Hf Hf Hf Hf Hf O O O O Hf O O Hf O Hf Hf Hf O O O O Hf O Hf O O O O O O O O O O O O O O O Hf Hf O Hf O Hf O O O Hf O Hf O O O O Hf O Hf O Hf Hf Hf O O O O O O O O O Hf O O O O O Ce Ta O O O O O O O O Ta Ta O Ta O O Ta O Ta O O Ce", "tags": "111011110011111000011110100010110000011011011000010000010010110001100001212121212122212122111222111222212211211212212212111122111111212212212211111111111111111111111111111", "positions_angstrom": [[3.061, 7.81, 14.29], [2.546, 9.721, 10.826], [2.333, 4.737, 10.105], [6.349, 4.383, 5.914], [7.034, 9.079, 9.309], [3.548, 6.762, 13.077], [2.097, 4.743, 11.685], [4.604, 7.275, 11.948], [3.03, 7.819, 6.266], [0.044, 4.913, 8.644], [10.349, 0.44, 9.952], [8.741, 4.441, 12.581], [8.304, 10.368, 11.481], [6.527, 5.584, 12.138], [2.05, 0.137, 12.092], [4.617, 9.996, 6.434], [5.6, 1.878, 5.92], [1.66, 4.864, 8.7], [2.139, 3.711, 7.668], [2.203, 6.212, 12.373], [7.165, 8.064, 11.697], [7.527, 5.169, 13.375], [2.612, 9.811, 9.191], [7.954, 4.515, 6.178], [6.098, 6.885, 11.322], [3.749, 8.804, 8.615], [10.024, 2.492, 7.6], [2.183, 3.877, 6.047], [4.613, 2.409, 10.367], [4.959, 3.397, 7.993], [0.468, 10.376, 12.33], [9.653, 3.533, 11.661], [3.728, 3.622, 5.617], [8.817, 10.15, 6.314], [9.662, 0.844, 5.582], [1.021, 2.878, 5.452], [1.15, 9.013, 8.613], [4.954, 2.117, 12.956], [6.233, 6.694, 9.684], [2.187, 6.271, 8.105], [0.656, 4.09, 11.907], [3.909, 2.484, 11.818], [5.723, 0.973, 8.393], [9.409, 8.502, 10.085], [0.254, 8.949, 14.826], [6.803, 7.678, 8.465], [1.872, 5.429, 5.639], [10.202, 9.527, 9.096], [5.679, 7.827, 7.296], [2.522, 1.628, 11.723], [5.149, 3.364, 6.366], [10.038, 2.383, 5.972], [9.385, 9.998, 7.815], [8.171, 4.303, 7.793], [5.798, 0.552, 6.81], [3.136, 0.875, 8.769], [9.48, 3.697, 8.542], [8.848, 3.365, 5.432], [9.607, 2.005, 12.158], [4.233, 8.568, 7.101], [7.945, 9.02, 10.662], [9.183, 3.385, 10.099], [7.244, 10.468, 6.431], [8.555, 5.945, 5.661], [9.135, 7.288, 6.381], [3.464, 4.019, 12.129], [4.499, 1.946, 8.852], [8.223, 7.359, 7.74], [0.26, 7.228, 6.558], [1.817, 6.752, 6.594], [8.934, 8.699, 5.579], [9.772, 0.566, 11.48], [0.893, 1.27, 24.132], [5.082, 4.729, 20.401], [3.488, 3.021, 23.047], [10.466, 8.256, 20.457], [8.736, 6.52, 23.024], [1.085, 10.064, 20.638], [2.371, 4.769, 22.752], [2.917, 6.58, 17.041], [7.616, 4.771, 22.739], [2.408, 3.09, 18.745], [4.858, 3.025, 24.521], [7.3, 10.015, 24.557], [6.152, 1.269, 24.143], [9.034, 9.954, 20.88], [3.488, 6.522, 23.044], [7.864, 3.146, 19.081], [8.734, 10.02, 23.023], [2.045, 3.018, 24.568], [0.537, 3.14, 17.549], [0.818, 0.878, 18.541], [0.421, 1.331, 15.621], [6.153, 4.77, 24.14], [10.103, 3.02, 24.499], [0.897, 4.768, 24.134], [1.28, 8.254, 18.88], [6.714, 4.082, 14.263], [1.041, 5.289, 18.575], [4.898, 1.277, 22.562], [4.898, 8.271, 22.56], [7.302, 6.521, 24.555], [2.043, 6.521, 24.561], [3.708, 9.986, 20.868], [7.617, 8.27, 22.736], [10.145, 1.274, 22.542], [0.22, 4.439, 15.4], [8.994, 3.11, 20.877], [10.146, 8.274, 22.544], [6.221, 2.649, 20.126], [5.303, 5.197, 16.483], [6.154, 8.268, 24.139], [7.724, 6.485, 19.222], [7.301, 3.022, 24.557], [0.897, 8.272, 24.132], [6.593, 4.769, 18.958], [3.486, 10.024, 23.043], [4.857, 10.024, 24.515], [8.438, 6.156, 17.086], [2.042, 10.021, 24.564], [2.418, 9.939, 18.995], [9.081, 8.137, 19.003], [4.86, 1.23, 20.475], [6.258, 6.508, 20.692], [10.104, 6.522, 24.498], [4.857, 6.522, 24.52], [5.12, 8.365, 16.105], [5.189, 8.293, 20.398], [1.107, 6.515, 20.745], [2.554, 6.647, 19.129], [3.584, 4.72, 19.028], [10.483, 4.823, 20.488], [8.734, 3.021, 23.024], [10.389, 1.219, 20.477], [2.37, 1.273, 22.749], [10.145, 4.769, 22.546], [6.253, 10.136, 20.409], [2.372, 8.274, 22.751], [4.896, 4.775, 22.561], [9.017, 6.439, 20.887], [10.101, 10.026, 24.497], [7.616, 1.27, 22.746], [3.802, 3.022, 20.948], [7.85, 9.791, 19.077], [6.486, 0.175, 17.775], [7.459, 9.556, 15.177], [3.787, 6.533, 20.833], [1.025, 3.013, 20.309], [2.937, 3.141, 16.75], [8.924, 7.881, 15.627], [1.413, 2.977, 15.611], [2.602, 2.96, 14.233], [8.828, 1.244, 19.158], [2.631, 10.345, 13.596], [4.211, 5.724, 14.156], [9.167, 4.755, 18.923], [2.446, 9.817, 16.735], [8.465, 2.613, 17.155], [0.233, 6.842, 16.443], [10.182, 5.231, 17.114], [9.85, 1.296, 17.252], [5.173, 1.089, 15.444], [5.977, 10.088, 16.11], [6.594, 8.136, 18.812], [8.095, 6.458, 14.208], [4.358, 6.601, 15.941], [3.817, 8.358, 18.922], [2.012, 9.28, 15.034], [3.471, 1.322, 18.938], [9.102, 10.094, 17.209], [4.852, 3.241, 14.774]]}, "structure_after_r2SCAN": {"cell_angstrom": [10.5, 10.5, 30.0], "elements": "O O O O O Si Si O O O O O O O Si O O Si O O O Si Si Si Si O O Si O O O Si O Si O O O O O O O Si O O O Si O Si O O Si Si O O Si O Si O O Si Si O O O Si O Si O O Si O Si Hf Hf Hf Hf Hf O O O O Hf O O Hf O Hf Hf Hf O O O O Hf O Hf O O O O O O O O O O O O O O O Hf Hf O Hf O Hf O O O Hf O Hf O O O O Hf O Hf O Hf Hf Hf O O O O O O O O O Hf O O O O O Ce Ta O O O O O O O O Ta Ta O Ta O O Ta O Ta O O Ce", "tags": "111011110011111000011110100010110000011011011000010000010010110001100001212121212122212122111222111222212211211212212212111122111111212212212211111111111111111111111111111", "positions_angstrom": [[3.437, 7.457, 14.36], [2.529, 9.569, 10.792], [2.375, 4.753, 10.097], [6.349, 4.383, 5.914], [7.028, 9.032, 9.377], [3.754, 6.414, 13.11], [2.2, 4.55, 11.672], [4.724, 6.969, 11.928], [3.03, 7.819, 6.266], [0.044, 4.913, 8.644], [10.349, 0.387, 10.014], [9.004, 4.429, 12.491], [8.355, 10.199, 11.577], [6.691, 5.351, 12.055], [2.119, -0.109, 12.129], [4.617, 9.996, 6.434], [5.6, 1.878, 5.92], [1.66, 4.864, 8.7], [2.139, 3.711, 7.668], [2.321, 5.947, 12.504], [7.26, 7.856, 11.688], [7.686, 4.887, 13.267], [2.598, 9.788, 9.178], [7.954, 4.515, 6.178], [6.214, 6.671, 11.277], [3.749, 8.804, 8.615], [10.024, 2.492, 7.6], [2.183, 3.877, 6.047], [4.638, 2.324, 10.361], [4.959, 3.397, 7.993], [0.518, 10.271, 12.402], [9.778, 3.373, 11.614], [3.728, 3.622, 5.617], [8.817, 10.15, 6.314], [9.662, 0.844, 5.582], [1.021, 2.878, 5.452], [1.15, 9.013, 8.613], [5.168, 1.832, 12.857], [6.297, 6.598, 9.634], [2.187, 6.271, 8.105], [0.821, 3.772, 11.833], [4.012, 2.264, 11.842], [5.723, 0.973, 8.393], [9.438, 8.445, 10.049], [0.589, 8.039, 14.796], [6.803, 7.678, 8.465], [1.872, 5.429, 5.639], [10.202, 9.527, 9.096], [5.679, 7.827, 7.296], [2.657, 1.375, 11.837], [5.149, 3.364, 6.366], [10.038, 2.383, 5.972], [9.385, 9.998, 7.815], [8.171, 4.303, 7.793], [5.798, 0.552, 6.81], [3.114, 0.862, 8.774], [9.48, 3.697, 8.542], [8.848, 3.365, 5.432], [9.582, 1.887, 12.181], [4.233, 8.568, 7.101], [7.99, 8.892, 10.696], [9.242, 3.282, 10.078], [7.244, 10.468, 6.431], [8.555, 5.945, 5.661], [9.135, 7.288, 6.381], [3.52, 3.774, 12.128], [4.487, 1.93, 8.838], [8.223, 7.359, 7.74], [0.26, 7.228, 6.558], [1.817, 6.752, 6.594], [8.934, 8.699, 5.579], [9.802, 0.435, 11.553], [1.323, 0.19, 24.068], [5.493, 3.669, 20.332], [3.917, 1.941, 22.983], [10.885, 7.191, 20.388], [9.165, 5.441, 22.96], [1.508, 9.0, 20.593], [2.801, 3.689, 22.687], [3.257, 5.665, 16.971], [8.046, 3.692, 22.675], [2.892, 1.956, 18.772], [5.288, 1.945, 24.456], [7.73, 8.935, 24.493], [6.582, 0.189, 24.079], [9.458, 8.897, 20.808], [3.918, 5.442, 22.98], [8.274, 2.075, 19.041], [9.163, 8.94, 22.959], [2.474, 1.938, 24.504], [0.974, 2.106, 17.506], [1.3, -0.103, 18.538], [1.109, 0.234, 15.631], [6.582, 3.69, 24.076], [10.532, 1.94, 24.435], [1.327, 3.688, 24.07], [1.697, 7.208, 18.83], [7.033, 3.633, 14.04], [1.381, 4.316, 18.495], [5.327, 0.197, 22.498], [5.328, 7.191, 22.496], [7.731, 5.441, 24.491], [2.473, 5.441, 24.497], [4.153, 8.914, 20.816], [8.047, 7.19, 22.672], [10.574, 0.194, 22.478], [0.531, 3.358, 15.377], [9.406, 2.046, 20.816], [10.575, 7.194, 22.48], [6.659, 1.607, 20.137], [5.683, 4.542, 16.316], [6.584, 7.188, 24.075], [8.124, 5.426, 19.139], [7.73, 1.942, 24.493], [1.326, 7.192, 24.067], [6.988, 3.688, 18.877], [3.916, 8.944, 22.979], [5.286, 8.944, 24.451], [8.791, 5.111, 17.031], [2.472, 8.941, 24.5], [2.855, 8.87, 18.942], [9.498, 7.084, 18.911], [5.33, 0.142, 20.42], [6.677, 5.436, 20.611], [10.533, 5.442, 24.434], [5.287, 5.442, 24.456], [5.526, 7.708, 16.169], [5.607, 7.22, 20.343], [1.534, 5.454, 20.696], [2.96, 5.586, 19.046], [3.98, 3.665, 18.971], [10.892, 3.783, 20.415], [9.164, 1.941, 22.96], [10.846, 0.167, 20.439], [2.799, 0.193, 22.685], [10.575, 3.689, 22.482], [6.7, 9.061, 20.381], [2.802, 7.194, 22.686], [5.325, 3.695, 22.497], [9.432, 5.378, 20.807], [10.531, 8.946, 24.433], [8.046, 0.19, 22.682], [4.199, 1.936, 20.847], [8.272, 8.758, 19.045], [6.966, -0.69, 17.802], [7.904, 8.836, 15.208], [4.215, 5.465, 20.768], [1.444, 1.982, 20.266], [3.392, 2.093, 16.789], [9.308, 7.057, 15.774], [1.905, 2.046, 15.615], [3.087, 2.457, 14.315], [9.318, 0.208, 19.087], [2.746, 9.886, 13.537], [4.488, 5.312, 14.088], [9.553, 3.686, 18.856], [2.809, 8.934, 16.776], [8.936, 1.571, 17.092], [0.573, 5.821, 16.351], [10.536, 4.214, 17.048], [10.334, 0.298, 17.242], [5.732, 0.484, 15.415], [6.421, 9.398, 16.074], [7.022, 7.112, 18.757], [8.135, 6.064, 14.29], [4.695, 5.983, 15.913], [4.244, 7.287, 18.868], [2.2, 8.816, 15.043], [3.97, 0.22, 18.878], [9.615, 9.069, 17.168], [5.35, 2.627, 14.8]]}, "run_times": ["melt and quench of 2 cells with the learned potential PET-MAD, 64 runs (171 atoms): 2,213 to 5,624 s each on 4 vCPUs (AMD EPYC, Intel Xeon).", "r²SCAN relaxation, 128 runs (171 atoms): 453 to 12,162 s each on 16 vCPUs (AMD EPYC, Intel Xeon).", "HSE06 single point, 4 runs (171 atoms): 829 to 1,451 s each on 16 vCPUs (Intel Xeon)."]}